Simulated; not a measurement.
{"subject": "Segregation of B as an interstitial to the (112)[1-10] symmetric tilt boundary of WSi2 (C11b)", "series": ["Guests as interstitials at the (112)[1-10] symmetric tilt boundary of WSi2 (C11b), in which the guest changes", "B as an interstitial at the grain boundaries of WSi2 (C11b), in which the boundary changes"], "method": "Plane-wave PAW r²SCAN, at a cutoff of 330 eV, with no spin–orbit coupling, zero-point energy or entropy. The periodic cell has 168 sites and one guest for every 0.82 nm² of the boundary, 9.1 Å from its images. Its size is fixed, and its second boundary, whose atoms are held, is 14.1 Å away. The learned potential PET-MAD proposed forms at the boundary from 57 starts. r²SCAN relaxed 5 of those forms, mostly the likeliest to be lowest. The perfect crystal, in a cell of 81 sites, was searched likewise. Throughout, the perfect crystal included, the guest is an added atom. It may prefer another sort of site, which isn't compared here. A guest beside a vacancy wasn't tried, and a large one may lie lower there. Relaxations ran to 0.015 eV/Å, looser than the program's default, on 5 k-points with a Gaussian smearing of 0.25 eV. Each energy is a single point on 24 k-points, at a smearing of 0.15 eV, with a search for lower electronic states, extrapolated to no smearing. In those the program solves a few k-points and interpolates to the rest, which isn't its default, and the search's trials take a coarser mesh. The other cells' meshes are about as dense. The other methods are such single points on r²SCAN's lowest structures, scaled to their own volume of WSi2: PBEsol (330 eV, lengths × 0.9988) and RPBE (330 eV, lengths × 1.011). Neighbours are an element's atoms up to 1.25 times as far as its nearest. A Bader charge is left out where the program warned that the basins are ill-defined. A segregation energy is a form's energy less that of the guest's lowest form in the perfect crystal, so a negative one means that the boundary binds it. The perfect crystal's lowest form was also relaxed in r²SCAN in a cell of 432 sites. That changes its lowest energy by -0.40 eV in r²SCAN, -0.30 eV in PBEsol and -0.27 eV in RPBE, and the segregation energies count from there. Whether the guest would dissolve or precipitate isn't tested.", "known_errors": "In our tests on 6 cases in conducting compounds, twice the area moved the lowest segregation energy by 0.03 eV on average (3% of the mean size, and at most 0.05 eV), and the change in the work of separation by 0.02 eV on average (2% of the mean size, and at most 0.03 eV). Harder searches on other potentials found a form over 0.05 eV lower, in the bulk or at the boundary, in 1 of 20 random cases, and on the faces in 1 of 20. The wider cells were of NiAl, RuAl and TiN, the searches were in those, ZrN and TaN, and neither had a silicide or an antisite. An added guest in a conducting compound has many forms. In MoSi2 and WSi2 a defect's energy can converge slowly with the cell's size. So a weak binding's sign may differ at a lower coverage. ", "lab_check": "Too few measurements could be compared to pass or fail our segregation energies in conducting compounds. Against the only one, a loosely measured free energy in NiAl, r²SCAN bound the guest too strongly, by 438% of the measured size.", "clean_boundary": {"method": "r²SCAN", "crystal": "C11b", "disorientation_deg": 60.27, "energy_J_m2": 1.663, "excess_volume_A": 0.39, "work_of_separation_J_m2": 3.43, "roomiest_hole_radius_A": 2.3, "roomiest_hole_radius_in_the_bulk_A": 1.74, "repeat_in_coincidence_cells": 1, "found_by": "A search of 8,055 trials on interatomic potentials, ranked by the learned PET-MAD, varied the grains' slide, the boundary's number of atoms and its repeat, at the crystal's composition. r²SCAN relaxed the lowest candidates, and this is the lowest of those that ended soundly, or the simplest that ties with it. Another form lies within 3% of its energy."}, "in_the_perfect_crystal": [{"form": "interstitial", "r²SCAN": {"nearest_site_of_the_clean_cell_A": 1.74, "guest_to_neighbours_A": {"Si": [1.99, 1.99, 1.99, 1.99], "W": [2.49, 2.49, 2.49, 2.49]}, "guest_Voronoi_volume_A3": 8.9, "largest_move_of_the_host_A": 0.26, "guest_Bader_charge_e": -2.38}}], "at_the_boundary": [{"form": "interstitial, on the plane", "such_places_per_nm2": 4.88, "r²SCAN": {"nearest_site_of_the_clean_cell_A": 2.18, "guest_to_neighbours_A": {"W": [2.17, 2.17, 2.31, 2.31], "Si": [2.26, 2.26]}, "guest_Voronoi_volume_A3": 11.3, "largest_move_of_the_host_A": 0.11, "segregation_energy_eV": -1.86}}, {"form": "interstitial, on the plane", "such_places_per_nm2": 9.75, "r²SCAN": {"nearest_site_of_the_clean_cell_A": 1.9, "guest_to_neighbours_A": {"Si": [2.11, 2.11, 2.12, 2.12], "W": [2.45, 2.52, 2.52, 2.74]}, "guest_Voronoi_volume_A3": 11.2, "largest_move_of_the_host_A": 0.22, "guest_Bader_charge_e": -1.61, "segregation_energy_eV": -1.33}}, {"form": "near a site of Si, whose atom it has pushed into a hole, 1.3 Å from the plane", "such_places_per_nm2": 9.75, "r²SCAN": {"site_without_the_guest": {"neighbours": "4 Si at a mean 2.47 Å and 4 W at a mean 2.62 Å", "Voronoi_volume_A3": 14.0}, "guest_off_that_site_A": 0.66, "guest_to_neighbours_A": {"Si": [2.0, 2.09, 2.11, 2.28], "W": [2.41, 2.46, 2.47]}, "guest_Voronoi_volume_A3": 10.4, "largest_move_of_the_host_but_for_the_pushed_atom_A": 1.62, "guest_Bader_charge_e": -1.53, "segregation_energy_eV": -1.26}}, {"form": "interstitial, 4.1 Å from the plane", "such_places_per_nm2": 19.51, "r²SCAN": {"nearest_site_of_the_clean_cell_A": 1.72, "guest_to_neighbours_A": {"Si": [1.98, 1.99, 2.01, 2.01], "W": [2.41, 2.45, 2.46, 2.54]}, "guest_Voronoi_volume_A3": 8.8, "largest_move_of_the_host_A": 0.31, "guest_Bader_charge_e": -2.29, "segregation_energy_eV": -0.25}}, {"form": "interstitial, 2.2 Å from the plane", "such_places_per_nm2": 19.51, "r²SCAN": {"nearest_site_of_the_clean_cell_A": 1.63, "guest_to_neighbours_A": {"Si": [1.98, 2.01, 2.01, 2.04], "W": [2.37, 2.42, 2.59, 2.73]}, "guest_Voronoi_volume_A3": 9.3, "largest_move_of_the_host_A": 0.39, "segregation_energy_eV": -0.04}}], "lowest_form": {"segregation_energy_eV": {"r²SCAN": -1.86, "PBEsol": -1.99, "RPBE": -1.88}, "agreement": "The methods agree on the sign. In r²SCAN, PBEsol and RPBE the boundary binds the guest. They span 0.13 eV, or 7% of the largest."}, "cohesion": {"method": "The cell is parted at the weakest cut that was found for the clean boundary (others may be as weak) by 13 Å of vacuum, with a dipole correction, and relaxed. The change in the work of separation is the guest's energy on the faces less that in its lowest form at the boundary (Rice and Wang's measure), so a positive one strengthens it and a negative one embrittles it. This is ideal brittle parting, with no plasticity, and it matters only as far as the guest gathers there. r²SCAN relaxed 3 of the potential's forms on the faces.", "lab_check": "Too few measurements could be compared to pass or fail our changes to cohesion in conducting compounds. r²SCAN had the right sign for 0 of 2 guests that mechanical tests find to strengthen NiAl's boundaries, or for 2 of 2 with the guest left where the cut finds it. No other compound was checked.", "with_the_guest_in_its_lowest_form_on_or_just_under_either_face": {"form": "added, 0.7 Å beneath the outermost plane of a face that ends in Si, though open to the vacuum", "r²SCAN": {"guest_to_neighbours_A": {"Si": [1.97, 1.98, 2.0], "W": [2.34, 2.54, 2.55]}, "largest_move_of_the_host_A": 0.28, "guest_Bader_charge_e": -1.92, "change_in_work_function_eV": -0.08, "segregation_energy_eV": -2.47}, "change_in_work_of_separation_eV_per_guest": {"r²SCAN": -0.61, "PBEsol": -0.49, "RPBE": -0.47}, "at_this_coverage": {"r²SCAN": {"J_m2": -0.12, "percent_of_the_clean_work": -3.5}}, "agreement": "The methods agree on the sign. In r²SCAN, PBEsol and RPBE it lowers the work of separation of the boundary. They span 0.14 eV, or 23% of the largest."}, "with_the_guest_left_where_that_cut_finds_it": {"form": "added, 0.1 Å beneath the outermost plane of a face that ends in Si", "r²SCAN": {"guest_to_neighbours_A": {"Si": [2.06], "W": [2.15, 2.26]}, "largest_move_of_the_host_A": 0.23, "guest_Bader_charge_e": -0.59, "change_in_work_function_eV": 0.01, "segregation_energy_eV": -1.96}, "change_in_work_of_separation_eV_per_guest": {"r²SCAN": -0.1, "PBEsol": -0.01, "RPBE": -0.03}, "at_this_coverage": {"r²SCAN": {"J_m2": -0.02, "percent_of_the_clean_work": -0.6}}, "agreement": "In r²SCAN it lowers the work of this parting, which isn't the easiest. In PBEsol and RPBE the value is within 0.05 eV of zero. They span 0.09 eV, or 90% of the largest."}}, "structure": {"about": "The lowest form at the boundary, relaxed in r²SCAN, in Å, from the guest outwards. The boundary is normal to z.", "cell": [[9.084, 0.0, 0.0], [4.542, 9.029, 0.0], [0.0, 0.0, 28.266]], "atoms": "B 0.00 0.00 0.00; W 0.00 -0.32 -2.15; W 0.00 -0.32 2.15; Si 0.00 1.96 -1.13; Si 0.00 1.96 1.13; W -2.17 0.81 0.00; W 2.17 0.82 0.00; Si 0.00 -2.65 1.12; Si 0.00 -2.66 -1.12; Si -2.31 -1.39 1.37; Si 2.31 -1.39 1.37; Si 2.31 -1.39 -1.37; Si -2.31 -1.39 -1.37; Si -2.28 0.81 -2.78; Si 2.28 0.81 -2.78; Si -2.28 0.81 2.78; Si 2.28 0.81 2.78; Si 0.00 1.93 -3.57; Si 0.00 1.93 3.57; Si -2.28 3.15 1.35; Si -2.28 3.15 -1.35; Si 2.28 3.15 -1.35; Si 2.28 3.15 1.35; W -2.27 -3.65 0.00; W 2.27 -3.65 0.00; Si 0.00 -2.59 3.56; Si 0.00 -2.59 -3.56; W 0.00 4.20 -2.23; W 0.00 4.21 2.23; Si 0.00 -0.35 -4.82; Si 0.00 -0.35 4.82; W -2.26 -1.44 -4.10; W -2.26 -1.44 4.10; W 2.26 -1.44 -4.10; W 2.26 -1.44 4.10; Si 4.54 1.91 -1.10; Si 4.54 1.91 1.10; W -4.54 -0.32 2.22; W -4.54 -0.32 -2.22; Si -2.27 -3.70 -2.77; Si -2.27 -3.70 2.77; Si 2.27 -3.70 -2.77; Si 2.27 -3.70 2.77; Si -4.54 -2.64 1.12; Si -4.54 -2.64 -1.12; W -2.27 3.06 -4.10; W 2.27 3.06 -4.10; W -2.27 3.06 4.10; W 2.27 3.06 4.10; Si -2.28 0.81 -5.43; Si 2.28 0.81 -5.43; Si -2.27 0.81 5.43; Si 2.28 0.81 5.43; Si 4.54 1.93 -3.56; Si 4.54 1.93 3.56; Si -4.54 -2.59 3.57; Si -4.54 -2.59 -3.57; Si 0.00 4.19 -4.77; Si 0.00 4.19 4.77; W 0.00 1.92 -6.10; W 0.00 1.92 6.10; W 4.54 4.19 -2.23; W 4.54 4.19 2.23; Si -4.54 -0.33 -4.77; Si -4.54 -0.33 4.77; W 0.00 -2.60 -6.11; W 0.00 -2.60 6.11; Si -2.27 -3.71 -5.43; Si 2.27 -3.71 -5.43; Si -2.27 -3.71 5.43; Si 2.27 -3.71 5.43; Si -2.27 -1.48 -6.73; Si 2.27 -1.48 -6.73; Si -2.27 -1.48 6.73; Si 2.27 -1.48 6.73; Si 0.00 -0.34 -7.43; Si 0.00 -0.34 7.43; Si -2.27 3.04 -6.73; Si 2.27 3.04 -6.73; Si -2.27 3.04 6.73; Si 2.27 3.04 6.73; Si 4.54 4.18 -4.77; Si 4.54 4.18 4.77; W 4.54 1.92 -6.11; W 4.54 1.92 6.11; W -4.54 -2.59 6.10; W -4.54 -2.59 -6.10; W -2.27 0.78 -8.03; W 2.27 0.78 -8.03; W -2.27 0.78 8.03; W 2.27 0.78 8.03; Si 0.00 4.18 -7.42; Si 0.00 4.18 7.42; Si -4.54 -0.33 7.42; Si -4.54 -0.34 -7.42; Si 0.00 1.90 -8.72; Si 0.00 1.90 8.72; Si 0.00 -2.62 -8.72; Si 0.00 -2.62 8.72; W -2.27 -3.73 -8.03; W 2.27 -3.73 -8.03; W -2.27 -3.73 8.03; W 2.27 -3.73 8.03; Si 4.54 4.18 -7.43; Si 4.54 4.18 7.43; Si -2.27 -1.48 -9.38; Si 2.27 -1.48 -9.38; Si -2.27 -1.48 9.38; Si 2.27 -1.48 9.38; Si 4.54 1.90 -8.72; Si 4.54 1.90 8.72; W 0.00 -0.36 -10.04; W 0.00 -0.36 10.04; Si -2.27 3.04 -9.38; Si 2.27 3.04 -9.38; Si -2.27 3.04 9.38; Si 2.27 3.04 9.38; Si -4.54 -2.62 -8.72; Si -4.54 -2.62 8.72; Si -2.27 0.78 -10.58; Si 2.27 0.78 -10.58; Si -2.27 0.78 10.58; Si 2.27 0.78 10.58; W 0.00 4.16 -10.04; W 0.00 4.16 10.04; W -4.54 -0.36 -10.03; W -4.54 -0.36 10.03; Si -2.27 -3.74 -10.58; Si 2.27 -3.74 -10.58; Si -2.27 -3.74 10.58; Si 2.27 -3.74 10.58; Si 0.00 1.89 -11.37; Si 0.00 1.89 11.37; Si 0.00 -2.63 -11.38; Si 0.00 -2.63 11.38; W 4.54 4.16 -10.04; W 4.54 4.16 10.04; W -2.27 -1.49 -11.92; W 2.27 -1.49 -11.92; W -2.27 -1.49 11.92; W 2.27 -1.49 11.92; Si 4.54 1.89 -11.37; Si 4.54 1.89 11.37; W -2.27 3.03 -11.92; W 2.27 3.03 -11.92; W -2.27 3.03 11.92; W 2.27 3.03 11.92; Si -4.54 -2.63 -11.37; Si -4.54 -2.63 11.37; Si 0.00 -0.45 -12.79; Si 0.00 -0.45 12.79; Si -2.27 0.83 -13.01; Si 2.27 0.83 -13.01; Si -2.27 0.83 13.01; Si 2.27 0.83 13.01; Si 0.00 4.06 -12.79; Si 0.00 4.06 12.79; Si -4.54 -0.45 -12.79; Si -4.54 -0.45 12.79; Si -2.27 -3.69 -13.01; Si 2.27 -3.69 -13.01; Si -2.27 -3.69 13.01; Si 2.27 -3.69 13.01; Si 4.54 4.06 -12.79; Si 4.54 4.06 12.79; W 0.00 1.85 -14.13; W 0.00 -2.67 -14.13; W 4.54 1.85 -14.13; W -4.54 -2.67 -14.13"}, "run_times": ["relaxations with the learned potential PET-MAD, which propose the guest's sites, 3 runs (81 to 168 atoms): 158 to 393 s each on 16 vCPUs (AMD EPYC).", "r²SCAN relaxation, 16 runs (81 to 169 atoms): 47 to 466 s each on 8 vCPUs (AMD EPYC, Intel Xeon).", "r²SCAN single point, with a search for lower electronic states, in the DFT code, 4 runs (81 to 82 atoms): 194 to 256 s each on 8 vCPUs (AMD EPYC).", "PBEsol stresses of the perfect crystal, for its lattice, in the DFT code (3 atoms): 22 s on 16 vCPUs (AMD EPYC).", "PBEsol single point, with a search for lower electronic states, in the DFT code, 4 runs (81 to 82 atoms): 87 to 320 s each on 8 vCPUs (AMD EPYC, Intel Xeon).", "RPBE stresses of the perfect crystal, for its lattice, in the DFT code (3 atoms): 25 s on 16 vCPUs (AMD EPYC).", "RPBE single point, with a search for lower electronic states, in the DFT code, 4 runs (81 to 82 atoms): 109 to 340 s each on 8 vCPUs (AMD EPYC, Intel Xeon).", "r²SCAN single point, with a search for lower electronic states, in the DFT code, 4 runs (168 to 433 atoms): 44 to 52 s each on one H100.", "r²SCAN single point, with a search for lower electronic states, in the DFT code, 5 runs (169 atoms): 330 to 610 s each on 16 vCPUs (AMD EPYC).", "PBEsol single point, with a search for lower electronic states, in the DFT code (169 atoms): 204 s on 16 vCPUs (AMD EPYC).", "PBEsol single point, with a search for lower electronic states, in the DFT code, 4 runs (168 to 169 atoms): 24 to 46 s each on one H200.", "RPBE single point, with a search for lower electronic states, in the DFT code (169 atoms): 414 s on 16 vCPUs (Intel Xeon).", "RPBE single point, with a search for lower electronic states, in the DFT code, 3 runs (168 to 169 atoms): 21 to 27 s each on one H200.", "r²SCAN single point, with a search for lower electronic states, in the DFT code, 2 runs (169 atoms): 46 to 53 s each on one H200.", "RPBE single point, with a search for lower electronic states, in the DFT code, 3 runs (168 to 433 atoms): 22 to 31 s each on one H100.", "r²SCAN relaxation (433 atoms): 16 s on one H100.", "PBEsol single point, with a search for lower electronic states, in the DFT code, 2 runs (432 to 433 atoms): 20 to 29 s each on one H100."]}